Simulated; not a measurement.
{"formula": "Cs2Rb3OsO6", "space_group": "C2/m", "property": "refractive index and optical absorption", "method": {"name": "r²SCAN by independent particles, moved to HSE06's gap, without excitons, local fields, phonons or spin–orbit coupling", "program": "dft", "known_error": "We have no test on magnets, and in our tests on 54 other crystals with direct gaps over 1.2 eV, it missed the refractive index measured below the gap by 3% on average."}, "notes": ["Spin–orbit coupling, which is left out, may change the gap and this spectrum.", "The onsets share the error of HSE06's gap. In our one test on a magnet of a 4d or 5d metal HSE06's gap was about 2 eV wider than the measured one, and in 44 magnetic insulators of 3d metals it missed by 0.7 eV on average.", "Coordinates of k are in the reciprocal axes of the conventional cell.", "The remaining notes are on the crystal's structure and ground state.", "The magnetic orders were compared without spin–orbit coupling, which is strong on Os, and can change which is lowest.", "r²SCAN can choose the wrong magnetic order, or give one to a crystal that really has none."], "caution": "Some of these results are doubtful; see the notes after them.", "structure": {"cell": {"a": 6.899, "b": 11.922, "c": 6.451, "beta": 111.87}, "sites": [["Cs", "4g", 0, 0.1684, 0], ["Rb", "2c", 0, 0, 0.5], ["Rb", "4h", 0, 0.3433, 0.5], ["Os", "2b", 0, 0.5, 0], ["O", "4i", 0.3316, 0, 0.1806], ["O", "8j", 0.1742, 0.3876, 0.1869]], "relaxed_in": "r²SCAN", "starting_structure": "a calculated one from the Alexandria database"}, "values": {"refractive_index_at_long_wavelengths": 2.24, "electronic_permittivity": 5.0, "refractive_index_at_589_nm": 1.87, "refractive_index_at_589_nm_by_polarisation": {"at 33° from c": 1.7, "at 42° from b": 1.9, "at 50° from a": 2.0}, "birefringence_at_long_wavelengths": 0.162, "birefringence_at_589_nm": 0.292, "abbe_number": null, "onset_of_direct_absorption_at_1_per_μm_eV": 1.35, "onset_above_band_gap_eV": 0.05, "onset_of_direct_absorption_at_10_per_μm_eV": 1.38, "direct_absorption_at_589_nm_per_μm": 0, "efficiency_of_an_ideal_solar_cell_0.5_μm_thick_by_direct_absorption_percent": 12.9}, "ground_state": {"method": "r²SCAN", "program": "dft", "energy_above_hull_meV_per_atom": 17, "magnetic_order": "ferromagnetic", "kind_of_order_is_decided_in_this_method": false}, "notes_on_the_results": {"notes": ["Every transition is moved up by 1.13 eV, which makes the least direct gap 1.35 eV, as in HSE06. The band gap in HSE06 is 1.29 eV, and without phonons nothing is absorbed between the two.", "The transition across r²SCAN's least direct gap, at a point near k = (0.19, 0.82, −0.19), is weak: its Kane energy 2|p|²/m is 0.03 eV, as a mean over polarisations. No transition at that point up to 3.0 eV higher has a mean Kane energy of 1 eV. But absorption is strong just above that gap, so the transition across the least direct gap doesn't describe the edge.", "The polarisations' onsets lie close together: their spread, from where one reaches 1 per μm to where all do, is 0.02 eV.", "Up to 8 eV, the mean ε₂, smoothed by 0.1 eV, has peaks of 7.6 at 1.5 eV, 7.0 at 4.2 eV and 2.3 at 5.5 eV.", "The mean index rises by 0.4465 from 656 to 486 nm, for an Abbe number of 2.0, which doesn't count, since the crystal absorbs at or near those wavelengths.", "Sunlight (AM1.5G) offers 36.0 mA/cm² above the band gap of 1.29 eV, of which a film 500 nm thick on a mirror, with no reflection at its front, absorbs 14.4 by direct transitions. With only the radiative loss of a perfect absorber with that gap, a film's efficiency would be 12.9%. That is as uncertain as the absorption near the edge.", "The shift exceeds the gap that it corrects, so the strength of the absorption near the edge is uncertain. Where that absorption is strong, the index is uncertain too, even at long wavelengths. In a magnet one shift for all transitions is crude, and those within an ion's own shell, which colour many such crystals, are missing. Its magnetic order, with its orbitals, has less symmetry than the given structure, and so adds to any difference between polarisations. Domains, or warmth, would average that part out. If p, d or f levels of Os form a band edge, spin–orbit coupling mixes them, which can brighten a weak or forbidden transition, though not one that parity forbids.", "HSE06 can hold up moments and open a false gap in a compound of a 4d or 5d metal that is really a metal, as many ruthenates and molybdates are.", "The remaining notes are on the crystal's structure and ground state.", "A distortion to a lower symmetry strains the crystal by up to 0.4% and shifts atoms by up to 0.02 Å, which is averaged out in the structure that is given.", "Without a U, the gap in r²SCAN of a compound with moments on an open d shell can be several times too narrow."]}, "run_times": {"this_property": ["HSE06 single point with band energies (12 atoms, 36 k-points, bands at 13 k-points, spin-polarised): 24 s on 16 vCPUs (AMD EPYC).", "r²SCAN single point with independent-particle optics (12 atoms, 180 k-points, 102 bands, k·p interpolation between the k-points, spin-polarised): 31 s on 16 vCPUs (AMD EPYC).", "r²SCAN single point with independent-particle optics (12 atoms, 180 k-points, 1 k-point for the optics, 21 empty bands, spin-polarised): 26 s on 16 vCPUs (AMD EPYC).", "Together these used 22 vCPU-minutes."]}}